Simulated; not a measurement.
{"formula": "C14H19NO3", "space_group": "P2_1", "property": "effective masses", "method": {"name": "r²SCAN+rVV10 without spin–orbit coupling or phonons, as the bare bands' conductivity masses, averaged over each edge's carriers at 300 K", "program": "The DFT code and BoltzTraP2 26.3.1"}, "notes": ["A carrier's mass is the harmonic mean over directions.", "The distance to the next band is the least at one k-point, among the states within 0.1 eV of the edge.", "A density-of-states mass gives the effective density of states at 300 K, and can lie under the conductivity mass where a band isn't parabolic.", "Values are capped at 50 mₑ. A heavier mass is only rough, and the interpolation's noise can make it far too light.", "Coordinates of k are in the reciprocal axes of the conventional cell.", "The remaining notes are on the crystal's structure and ground state.", "In a crystal of molecules, the gap in r²SCAN+rVV10 was typically 35 to 45% narrower than by G₀W₀ in our tests."], "caution": "Some of these results are doubtful; see the notes after them.", "structure": {"cell": {"a": 6.027, "b": 8.208, "c": 13.194, "beta": 104.09}, "sites": [["C", "2a", 0.0213, -0.0052, 0.2092], ["C", "2a", 0.0219, 0.6058, 0.0764], ["C", "2a", 0.0684, 0.0833, 0.0303], ["C", "2a", 0.0689, 0.5256, 0.9067], ["C", "2a", 0.0855, 0.7825, 0.7405], ["C", "2a", 0.1632, 0.5561, 0.6481], ["C", "2a", 0.2021, 0.0035, 0.6278], ["C", "2a", 0.2478, 0.7002, 0.5986], ["C", "2a", 0.2566, 0.8377, 0.6778], ["C", "2a", 0.2513, 0.5737, 0.1206], ["C", "2a", 0.2801, 0, 0.2491], ["C", "2a", 0.2989, 0.4922, 0.952], ["C", "2a", 0.3728, 0.0509, 0.5644], ["C", "2a", 0.3906, 0.5172, 0.0579], ["H", "2a", 0.0359, 0.3734, 0.7746], ["H", "2a", 0.0876, 0.1468, 0.8746], ["H", "2a", 0.0312, 0.9977, 0.574], ["H", "2a", 0.0867, 0.3296, 0.2943], ["H", "2a", 0.1334, 0.8184, 0.8225], ["H", "2a", 0.1213, 0.7263, 0.5255], ["H", "2a", 0.1737, 0.2251, 0.6797], ["H", "2a", 0.2472, 0.1109, 0.0633], ["H", "2a", 0.2764, 0.2797, 0.5384], ["H", "2a", 0.3266, 0.973, 0.3325], ["H", "2a", 0.3491, 0.1195, 0.2373], ["H", "2a", 0.3231, 0.5926, 0.2034], ["H", "2a", 0.3592, 0.909, 0.2088], ["H", "2a", 0.4059, 0.4444, 0.9035], ["H", "2a", 0.4104, 0.675, 0.5796], ["H", "2a", 0.3944, 0.9492, 0.5141], ["H", "2a", 0.4273, 0.8428, 0.7312], ["H", "2a", 0.4303, 0.9924, 0.9077], ["H", "2a", 0.4597, 0.5744, 0.3815], ["O", "2a", 0.1596, 0.4127, 0.6172], ["O", "2a", 0.2027, 0.1161, 0.7099], ["O", "2a", 0.3007, 0.1857, 0.4971], ["N", "2a", 0.0886, 0.6052, 0.7308]], "relaxed_in": "r²SCAN+rVV10", "starting_structure": "a measured one from the Crystallography Open Database"}, "values": {"electron_mass_mₑ": 22, "electron_masses_by_direction_mₑ": {"along b": 9.9, "at 2° from a": 41, "at 2° from the normal to the ab plane": "over 50"}, "electron_density_of_states_mass_mₑ": 18, "effective_density_of_conduction_states_at_300_K_per_cm3": 1.8e+21, "conduction_bottom_at": "near k = (0.29, 0.27, −0.35)", "distance_to_the_next_conduction_band_eV": 0.0, "hole_mass_mₑ": 19, "hole_masses_by_direction_mₑ": {"along b": 7.8, "at 4° from c": 42, "at 4° from the normal to the bc plane": "over 50"}, "hole_density_of_states_mass_mₑ": 12, "effective_density_of_valence_states_at_300_K_per_cm3": 1e+21, "valence_top_at": "Γ", "distance_to_the_next_valence_band_eV": 0.0}, "ground_state": {"method": "r²SCAN+rVV10", "program": "dft", "energy_above_hull_meV_per_atom": 141, "magnetic_order": "none"}, "notes_on_the_results": {"notes": ["Electrons, whose edge lies at a point near k = (0.29, 0.27, −0.35): 9.88 mₑ along b, 41.1 at 2° from a and 100 at 2° from the normal to the ab plane, with a harmonic mean of 22.2. Their density-of-states mass, with all bands and valleys, is 17.5 mₑ. At the edge's own wavevector, the next band lies 0.11 eV higher. Among the states within 0.1 eV of the edge, that vertical distance falls to zero.", "Holes, whose edge lies at Γ: 7.82 mₑ along b, 42.3 at 4° from c and 220 at 4° from the normal to the bc plane, with a harmonic mean of 19.2. Their density-of-states mass, with all bands and valleys, is 11.9 mₑ. At the edge's own wavevector, the next band lies 0.07 eV lower. Among the states within 0.1 eV of the edge, that vertical distance falls to zero.", "A check of the slopes at some points suggests that the interpolation makes the electrons about 9% too light."], "on_the_method": {"known_error": "We have no test on crystals of molecules or on bands as narrow as its electrons' and holes', whose masses depend strongly on the functional, and whose real carriers often hop as small polarons."}}, "run_times": {"this_property": ["r²SCAN+rVV10 single point with band energies, 6 runs (74 atoms, 16 k-points): from 17 s (bands at 1 k-point) to 4.4 min (bands at 320 k-points) on 16 vCPUs, summing to 9.1 min.", "BoltzTraP2, band interpolation and Boltzmann transport (74 atoms, 11 bands, 445 irreducible k-points): 5 s on 4 vCPUs (AMD EPYC).", "Together these used 2.4 vCPU-hours."]}}